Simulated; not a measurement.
{"formula": "Hf6Fe5Ga", "space_group": "Immm", "property": "orbital make-up of the electronic states", "method": {"name": "r²SCAN, with Löwdin's projections of the states", "program": "our DFT code", "known_error": "In our tests on 61 crystals, our DFT code and VASP agreed within 0.05 eV on a centre and 1 point on a share nine times in ten, but another choice of orbitals often changes a share by 10 to 60% of itself, and typically moves a centre by 0.1 eV, or by 0.3 for an early metal's d and 0.7 for a metal's p."}, "notes": ["Our DFT code projects the states on free atoms' orbitals, made orthogonal by Löwdin's method, and our own script averages over energy, so counts and shares are approximate.", "A shell's centre is the mean energy of the middle 80% of its filled states, over all its element's atoms, and its marks are the means around their 10% and 90% points. Its count includes its share of the bonds, so a formally empty shell has one too.", "Energies are from the Fermi level, and states are counted down to −12 eV, or −17 for Hf 5d, Ga 4s and Ga 4p. A shell may have gaps between its marks, so its centre is a mean and needn't be a level. Weight in a distant band can pull a mark far out, and the centre too.", "Densities of states are of both spins, and are converged to about 5%, except beside narrow peaks and in dips. Those at the Fermi level are averaged over about 0.1 eV, so beside a steep edge they take in its tail.", "The rest of the states lies in shells that aren't named, such as most elements' outer s, or in no orbital, as between the atoms. Most metals' empty p shells aren't projected on, so their neighbours' counts and shares take in part of that weight.", "These states are calculated without spin–orbit coupling, which would split Hf 5d.", "The remaining notes are on the crystal's structure and ground state.", "r²SCAN puts the magnetic metals Cr, Fe and Co too low in energy beside many of their compounds, so one that has been made can seem unstable, most of all where that element is among its competing phases.", "r²SCAN can give a metal moments that are too large, or that the real one lacks, and can choose the wrong order."], "caution": "The crystal's structure or ground state is in some doubt; see the notes after the results.", "structure": {"cell": {"a": 4.516, "b": 6.319, "c": 13.524}, "sites": [["Hf", "4g", 0, 0.2395, 0], ["Hf", "8l", 0, 0.2548, 0.3296], ["Fe", "2b", 0, 0.5, 0.5], ["Fe", "4i", 0, 0, 0.168], ["Fe", "4j", 0.5, 0, 0.3387], ["Ga", "2c", 0.5, 0.5, 0]], "relaxed_in": "r²SCAN", "starting_structure": "a calculated one from the Alexandria database"}, "values": {"filled_shells": {"Hf 5d": {"electrons_per_atom": 3.1, "centre_eV": -2.25, "lower_mark_eV": -4.3, "upper_mark_eV": -0.7}, "Fe 3d": {"electrons_per_atom": 6.9, "centre_eV": -1.62, "lower_mark_eV": -3.1, "upper_mark_eV": -0.6}, "Ga 4s": {"electrons_per_atom": 1.1, "centre_eV": -7.23, "lower_mark_eV": -8.5, "upper_mark_eV": -3.2}, "Ga 4p": {"electrons_per_atom": 2.6, "centre_eV": -2.92, "lower_mark_eV": -5.4, "upper_mark_eV": -0.6}}, "states_at_the_fermi_level_per_eV_per_atom": 0.45, "mean_states_per_eV_per_atom_in_ranges_from_the_fermi_level": {"−1.5 to 0 eV": 1.39, "−0.3 to 0 eV": 0.51, "0 to 0.3 eV": 0.49, "0 to 1.5 eV": 0.58}, "shares_at_the_fermi_level_percent": {"Hf 5d": 43, "Fe 3d": 33, "Ga 4p": 7, "the rest": 17}, "states_at_the_fermi_level_per_eV_per_atom_of_its_element": {"Hf 5d": 0.38, "Fe 3d": 0.36, "Ga 4s": 0.016, "Ga 4p": 0.38}}, "ground_state": {"method": "r²SCAN", "program": "our DFT code", "energy_above_hull_meV_per_atom": 104, "magnetic_order": "antiferromagnetic", "kind_of_order_is_decided_in_this_method": false}, "notes_on_the_results": {"notes": ["Within 1.5 eV of the Fermi level the density of states, per eV and atom and averaged over about 0.1 eV, is highest (2.05) at −1.30 eV. It stays above half of that from −2.48 to −0.43 eV, which reaches beyond those 1.5 eV. Within 1.5 eV of the Fermi level it is lowest (0.43) at +1.40 eV.", "The remaining notes are on the crystal's structure and ground state.", "The magnetic order is undecided, since the lowest states are too close to rank with confidence."]}, "run_times": {"this_property": ["Our DFT code, r²SCAN single point with density of states (24 atoms, 144 k-points, 825-point k-mesh for the density of states, spin-polarised): 3.6 min on 16 vCPUs (AMD EPYC)."]}}